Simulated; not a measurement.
{"material": "amorphous La₀.₇Al₀.₃O₁.₅ on SiGe₃", "family": "amorphous insulators on silicon, germanium and other cubic channels", "design": {"channel": "SiGe3", "host": "La", "guest": "Al", "share": 0.3, "nitrogen": 0}, "what": "one periodic stack of amorphous La₀.₇Al₀.₃O₁.₅ and SiGe₃(001), with two interfaces", "formula": "Al14La32Ge64O85Si24", "method": "A stack is periodic, with two abrupt interfaces on SiGe₃(001), and has no native oxide, interlayer, hydrogen or fixed charge. The insulator has just enough extra anions to take the electrons of the faces' cut bonds. The channel is an unstrained, ordered cell of eight atoms, and not a random alloy. The insulator was melted and quenched between the faces by the learned potential PET-MAD, with every mass set to 25 u, under restraints that keep the channel whole, its back bonds free of anions, the anions apart and the film unpolarised. Then r²SCAN relaxed it for up to about eight steps at one k-point, with the channel's inner planes held, and lined up the two sides by the potentials at their atoms. The insulator's edges are medians over 6 cells of the glass alone, which PET-MAD quenched and r²SCAN relaxed. They are from PBE0 with 1/ε∞ of exact exchange, in one snapshot of PET-MAD's zero-point and 300 K vibrations. The channel's edges are HSE06's at r²SCAN's lattice, with the valence edge raised as spin–orbit coupling raises r²SCAN's. The code is our DFT code, but for the channel's lattice and spin–orbit shift and the glass's ε∞, which are VASP's.", "check_against_measurements": {"summary": "This method failed its check, against internal photoemission from one group on 12 channels and photoemission from seven groups on silicon. Between channels, a change in the insulator's conduction edge over the channel's valence edge was 0.68 eV off (root mean square), where 0.5 was allowed and predicting no change gives 0.70. A change of insulator was 0.69 eV off for electrons, against 0.64, and 0.87 for holes, against 0.92. Without silica, both were about twice as far off as predicting no change. Against internal photoemission, the conduction edges of insulators other than silica lay 0.5 eV too low on silicon, on average, and 0.5 eV too high on germanium. Barriers for holes were 0.7 eV too high on average, and Al₂O₃'s and HfO₂'s on silicon 0.9 to 2.3 eV too high. Nine of the alloy channels weren't compared, SiGe among them. The channel's gap, which the barrier for electrons subtracts, is unchecked, as are the density, the permittivity and the bonds.", "properties": {}}, "caveats": ["The potential feels no long-range field, and it sets where the ions near the interface end up, and so the interface's dipole. Melting eight pairs again in r²SCAN moved their mean barriers by up to 0.7 eV, and the standard errors leave that out.", "A stack has a gap if r²SCAN gives it over 0.3 eV at its one k-point. The others are averaged in, and the mean is unsound if they are the majority.", "By our own rule, a cell is partly crystallised if its cations' strongest Bragg peak is over half a perfect crystal's. Glassy ones have 0.15 to 0.4 of it, and some lie between.", "The hybrid's gaps of these glasses can miss those of real films by about 2 eV either way. Silica's is 9.9 eV against a measured 8.9 (Afanas'ev and Stesmans, 2000)."], "this_stack": {"electron_barrier_ev": 2.698, "hole_barrier_ev": 1.991, "r2scan_gap_at_one_k_point_ev": 0.501}, "mean_of_all_stacks": {"electron_barrier_ev": 2.613, "hole_barrier_ev": 2.075, "percent_with_a_gap": 80.0}, "partly_crystallised": false, "strongest_bragg_peak_of_the_cations": 0.211, "mean_atom_of_the_channel_faces": {"bonds_to_insulator_anions": 2.0, "bonds_to_insulator_cations": 0.0, "bonds_along_the_face": 0.0, "share_with_under_four_bonds": 0.062}, "largest_force_left_ev_angstrom": 0.559, "quench_ps": 13.8, "structure_from_learned_potential": {"lattice_angstrom": [[11.229, 0.0, 0.0], [0.0, 11.229, 0.0], [0.0, 0.0, 32.188]], "sites_fractional": [["Ge", 0.02, 0.0021, 0.4345], ["Ge", 0.2244, 0.2363, 0.4457], ["Ge", 0.0145, 0.4983, 0.4215], ["Ge", 0.2743, 0.7716, 0.4363], ["Ge", 0.5035, 0.0122, 0.4419], ["Ge", 0.7368, 0.2316, 0.4355], ["Ge", 0.5197, 0.5032, 0.4382], ["Ge", 0.731, 0.7215, 0.431], ["Ge", 0.3645, 0.1269, 0.3974], ["Ge", 0.3801, 0.6204, 0.3943], ["Ge", 0.8773, 0.1175, 0.3927], ["Ge", 0.8713, 0.6192, 0.3858], ["Si", 0.145, 0.3635, 0.3886], ["Si", 0.1332, 0.8717, 0.3906], ["Si", 0.6309, 0.3743, 0.3919], ["Si", 0.6209, 0.8797, 0.3954], ["Si", 0.2517, 0.0007, 0.3499], ["Si", 0.2555, 0.4995, 0.3491], ["Si", 0.7476, 0.9957, 0.3508], ["Si", 0.7453, 0.4948, 0.347], ["Ge", 0.0017, 0.2496, 0.3495], ["Ge", 0.0011, 0.7534, 0.3486], ["Ge", 0.4961, 0.2492, 0.3519], ["Ge", 0.5018, 0.7525, 0.3506], ["Ge", 0.1264, 0.1236, 0.3053], ["Ge", 0.3736, 0.3764, 0.3053], ["Ge", 0.1264, 0.6236, 0.3053], ["Ge", 0.3736, 0.8764, 0.3053], ["Ge", 0.6264, 0.1236, 0.3053], ["Ge", 0.8736, 0.3764, 0.3053], ["Ge", 0.6264, 0.6236, 0.3053], ["Ge", 0.8736, 0.8764, 0.3053], ["Ge", 0.0014, 0.9986, 0.2607], ["Ge", 0.2486, 0.2514, 0.2607], ["Ge", 0.0014, 0.4986, 0.2607], ["Ge", 0.2486, 0.7514, 0.2607], ["Ge", 0.5014, 0.9986, 0.2607], ["Ge", 0.7486, 0.2514, 0.2607], ["Ge", 0.5014, 0.4986, 0.2607], ["Ge", 0.7486, 0.7514, 0.2607], ["Ge", 0.3736, 0.1236, 0.2171], ["Ge", 0.3736, 0.6236, 0.2171], ["Ge", 0.8736, 0.1236, 0.2171], ["Ge", 0.8736, 0.6236, 0.2171], ["Si", 0.1264, 0.3764, 0.2171], ["Si", 0.1264, 0.8764, 0.2171], ["Si", 0.6264, 0.3764, 0.2171], ["Si", 0.6264, 0.8764, 0.2171], ["Si", 0.2486, 0.9986, 0.1744], ["Si", 0.2486, 0.4986, 0.1744], ["Si", 0.7486, 0.9986, 0.1744], ["Si", 0.7486, 0.4986, 0.1744], ["Ge", 0.0014, 0.2514, 0.1744], ["Ge", 0.0014, 0.7514, 0.1744], ["Ge", 0.5014, 0.2514, 0.1744], ["Ge", 0.5014, 0.7514, 0.1744], ["Ge", 0.1264, 0.1236, 0.1308], ["Ge", 0.3736, 0.3764, 0.1308], ["Ge", 0.1264, 0.6236, 0.1308], ["Ge", 0.3736, 0.8764, 0.1308], ["Ge", 0.6264, 0.1236, 0.1308], ["Ge", 0.8736, 0.3764, 0.1308], ["Ge", 0.6264, 0.6236, 0.1308], ["Ge", 0.8736, 0.8764, 0.1308], ["Ge", 0.0039, 0.9964, 0.0847], ["Ge", 0.2495, 0.2492, 0.0819], ["Ge", 0.0078, 0.491, 0.0849], ["Ge", 0.2526, 0.7473, 0.0867], ["Ge", 0.4997, 0.0012, 0.0856], ["Ge", 0.7497, 0.2502, 0.0861], ["Ge", 0.5038, 0.4969, 0.084], ["Ge", 0.7496, 0.7492, 0.0844], ["Ge", 0.3748, 0.1182, 0.0375], ["Ge", 0.373, 0.6215, 0.0409], ["Ge", 0.8745, 0.1232, 0.0425], ["Ge", 0.8748, 0.6111, 0.0426], ["Si", 0.1281, 0.3717, 0.0352], ["Si", 0.1352, 0.872, 0.0426], ["Si", 0.6287, 0.3707, 0.0405], ["Si", 0.6247, 0.8801, 0.0422], ["Si", 0.2687, 0.973, 0.9966], ["Si", 0.2396, 0.5159, 0.9953], ["Si", 0.7344, 0.0174, 0.0011], ["Si", 0.7717, 0.4695, 0.9985], ["Ge", 0.9743, 0.2569, 0.9917], ["Ge", 0.0252, 0.722, 0.0026], ["Ge", 0.5247, 0.2277, 0.9936], ["Ge", 0.4793, 0.7747, 0.9989], ["O", 0.9845, 0.8334, 0.6432], ["Al", 0.2676, 0.201, 0.6939], ["La", 0.7829, 0.4223, 0.6646], ["O", 0.0117, 0.738, 0.5341], ["O", 0.1557, 0.7856, 0.7932], ["O", 0.9242, 0.5625, 0.6079], ["O", 0.6232, 0.128, 0.4415], ["La", 0.9563, 0.8626, 0.8258], ["O", 0.242, 0.7381, 0.4902], ["O", 0.7175, 0.5461, 0.961], ["O", 0.1815, 0.5426, 0.538], ["O", 0.9753, 0.1838, 0.9424], ["O", 0.3324, 0.6275, 0.6032], ["O", 0.389, 0.5351, 0.7619], ["O", 0.0287, 0.0177, 0.7748], ["O", 0.842, 0.9634, 0.5442], ["La", 0.0557, 0.2509, 0.8662], ["La", 0.4275, 0.8473, 0.8839], ["O", 0.3978, 0.7229, 0.8223], ["Al", 0.9098, 0.3511, 0.7622], ["O", 0.9382, 0.7692, 0.7447], ["La", 0.5082, 0.1294, 0.6408], ["La", 0.2258, 0.3412, 0.542], ["O", 0.6923, 0.9258, 0.6237], ["O", 0.9587, 0.4134, 0.7118], ["O", 0.8431, 0.2132, 0.7539], ["O", 0.7692, 0.2725, 0.4899], ["Al", 0.8874, 0.4577, 0.5707], ["O", 0.1324, 0.612, 0.9837], ["Al", 0.7201, 0.6323, 0.5186], ["O", 0.9731, 0.9358, 0.4811], ["O", 0.1695, 0.0797, 0.688], ["O", 0.4034, 0.3925, 0.5716], ["O", 0.7212, 0.6375, 0.6778], ["La", 0.2272, 0.0159, 0.8114], ["Al", 0.2445, 0.7073, 0.83], ["O", 0.3331, 0.9379, 0.7558], ["O", 0.4978, 0.3313, 0.7969], ["La", 0.2562, 0.4016, 0.7855], ["O", 0.8267, 0.5119, 0.5206], ["O", 0.4885, 0.9538, 0.6845], ["O", 0.6994, 0.2225, 0.6726], ["La", 0.0082, 0.6045, 0.7811], ["O", 0.1923, 0.0264, 0.9596], ["O", 0.2355, 0.7893, 0.674], ["O", 0.2474, 0.2247, 0.8281], ["La", 0.5327, 0.5537, 0.809], ["O", 0.4536, 0.6363, 0.6753], ["O", 0.978, 0.7586, 0.951], ["La", 0.4461, 0.2408, 0.8586], ["O", 0.976, 0.3507, 0.5386], ["O", 0.5969, 0.8826, 0.8379], ["O", 0.0078, 0.43, 0.8937], ["O", 0.4565, 0.4421, 0.4825], ["La", 0.4095, 0.8134, 0.6307], ["O", 0.6327, 0.614, 0.4588], ["Al", 0.5833, 0.5953, 0.7018], ["O", 0.3154, 0.2327, 0.6418], ["O", 0.6505, 0.6564, 0.8781], ["La", 0.5196, 0.4987, 0.9243], ["O", 0.3763, 0.0229, 0.8601], ["La", 0.3591, 0.4635, 0.6451], ["La", 0.8102, 0.747, 0.6227], ["Al", 0.6424, 0.017, 0.8145], ["O", 0.79, 0.9859, 0.7941], ["O", 0.2097, 0.3336, 0.7142], ["O", 0.1546, 0.5645, 0.7336], ["La", 0.0126, 0.9722, 0.9322], ["O", 0.7643, 0.7489, 0.5525], ["O", 0.5095, 0.2777, 0.9419], ["La", 0.7352, 0.207, 0.9066], ["O", 0.9853, 0.1147, 0.6035], ["O", 0.9269, 0.387, 0.4453], ["O", 0.5004, 0.0169, 0.497], ["O", 0.5362, 0.7352, 0.9494], ["La", 0.6054, 0.3409, 0.5468], ["O", 0.6268, 0.1307, 0.8514], ["Al", 0.1107, 0.4501, 0.699], ["La", 0.074, 0.8933, 0.7096], ["La", 0.7393, 0.8132, 0.7407], ["O", 0.8556, 0.3639, 0.9792], ["O", 0.0285, 0.3787, 0.7967], ["O", 0.8025, 0.9535, 0.963], ["La", 0.4064, 0.6103, 0.5373], ["O", 0.1042, 0.1241, 0.4568], ["O", 0.3028, 0.4859, 0.9522], ["Al", 0.8813, 0.3841, 0.4955], ["O", 0.1579, 0.4916, 0.6488], ["Al", 0.886, 0.0655, 0.7587], ["O", 0.1829, 0.1376, 0.5471], ["O", 0.0521, 0.0174, 0.8665], ["Al", 0.7058, 0.7762, 0.8486], ["O", 0.3703, 0.8895, 0.4501], ["O", 0.4088, 0.168, 0.7175], ["O", 0.5958, 0.4378, 0.6994], ["La", 0.7566, 0.7472, 0.9402], ["O", 0.1886, 0.5618, 0.8294], ["O", 0.7969, 0.7471, 0.48], ["La", 0.1229, 0.6862, 0.6112], ["O", 0.4301, 0.4596, 0.8655], ["O", 0.6445, 0.118, 0.9807], ["Al", 0.1134, 0.6515, 0.5064], ["Al", 0.8895, 0.8284, 0.5185], ["O", 0.2165, 0.8609, 0.5849], ["O", 0.6231, 0.1578, 0.5791], ["La", 0.3385, 0.7187, 0.7369], ["La", 0.6305, 0.9577, 0.5539], ["O", 0.6035, 0.5573, 0.5441], ["La", 0.1846, 0.0509, 0.6162], ["O", 0.5704, 0.0497, 0.7664], ["O", 0.669, 0.3873, 0.8878], ["O", 0.3695, 0.8804, 0.9779], ["La", 0.6193, 0.2663, 0.7471], ["O", 0.8652, 0.9928, 0.71], ["O", 0.467, 0.8056, 0.5533], ["O", 0.791, 0.442, 0.7807], ["O", 0.5744, 0.6841, 0.7467], ["O", 0.7748, 0.7265, 0.8039], ["La", 0.1119, 0.5961, 0.9016], ["La", 0.8307, 0.47, 0.8545], ["La", 0.3199, 0.9372, 0.5274], ["O", 0.2266, 0.7729, 0.8795], ["O", 0.8624, 0.2596, 0.8574], ["O", 0.0739, 0.5941, 0.4583], ["O", 0.9684, 0.6549, 0.8532], ["O", 0.8119, 0.8492, 0.8814], ["La", 0.9723, 0.1168, 0.5336], ["Al", 0.4477, 0.0181, 0.7325], ["O", 0.7697, 0.3776, 0.5934], ["La", 0.823, 0.0738, 0.645], ["O", 0.4047, 0.0117, 0.5964]]}, "structure_after_r2scan": {"lattice_angstrom": [[11.229, 0.0, 0.0], [0.0, 11.229, 0.0], [0.0, 0.0, 32.188]], "sites_fractional": [["Ge", 0.0208, 0.0041, 0.4357], ["Ge", 0.2246, 0.2401, 0.4514], ["Ge", 0.0149, 0.4991, 0.4246], ["Ge", 0.2715, 0.7751, 0.4379], ["Ge", 0.4962, 0.0154, 0.4427], ["Ge", 0.7332, 0.2323, 0.437], ["Ge", 0.5214, 0.5057, 0.4393], ["Ge", 0.7276, 0.7267, 0.4318], ["Ge", 0.3605, 0.1363, 0.3955], ["Ge", 0.3775, 0.6212, 0.3961], ["Ge", 0.8785, 0.1222, 0.394], ["Ge", 0.872, 0.6219, 0.3873], ["Si", 0.1454, 0.3639, 0.3895], ["Si", 0.1319, 0.8737, 0.3912], ["Si", 0.6305, 0.3763, 0.3925], ["Si", 0.6182, 0.8826, 0.3944], ["Si", 0.2523, 0.0019, 0.3503], ["Si", 0.2544, 0.4999, 0.3498], ["Si", 0.7492, 0.9987, 0.3514], ["Si", 0.7471, 0.4962, 0.3479], ["Ge", 0.003, 0.2516, 0.3501], ["Ge", 0.002, 0.754, 0.3489], ["Ge", 0.4985, 0.2509, 0.3516], ["Ge", 0.4999, 0.7516, 0.3512], ["Ge", 0.1264, 0.1236, 0.3053], ["Ge", 0.3736, 0.3764, 0.3053], ["Ge", 0.1264, 0.6236, 0.3053], ["Ge", 0.3736, 0.8764, 0.3053], ["Ge", 0.6264, 0.1236, 0.3053], ["Ge", 0.8736, 0.3764, 0.3053], ["Ge", 0.6264, 0.6236, 0.3053], ["Ge", 0.8736, 0.8764, 0.3053], ["Ge", 0.0014, 0.9986, 0.2607], ["Ge", 0.2486, 0.2514, 0.2607], ["Ge", 0.0014, 0.4986, 0.2607], ["Ge", 0.2486, 0.7514, 0.2607], ["Ge", 0.5014, 0.9986, 0.2607], ["Ge", 0.7486, 0.2514, 0.2607], ["Ge", 0.5014, 0.4986, 0.2607], ["Ge", 0.7486, 0.7514, 0.2607], ["Ge", 0.3736, 0.1236, 0.2171], ["Ge", 0.3736, 0.6236, 0.2171], ["Ge", 0.8736, 0.1236, 0.2171], ["Ge", 0.8736, 0.6236, 0.2171], ["Si", 0.1264, 0.3764, 0.2171], ["Si", 0.1264, 0.8764, 0.2171], ["Si", 0.6264, 0.3764, 0.2171], ["Si", 0.6264, 0.8764, 0.2171], ["Si", 0.2486, 0.9986, 0.1744], ["Si", 0.2486, 0.4986, 0.1744], ["Si", 0.7486, 0.9986, 0.1744], ["Si", 0.7486, 0.4986, 0.1744], ["Ge", 0.0014, 0.2514, 0.1744], ["Ge", 0.0014, 0.7514, 0.1744], ["Ge", 0.5014, 0.2514, 0.1744], ["Ge", 0.5014, 0.7514, 0.1744], ["Ge", 0.1264, 0.1236, 0.1308], ["Ge", 0.3736, 0.3764, 0.1308], ["Ge", 0.1264, 0.6236, 0.1308], ["Ge", 0.3736, 0.8764, 0.1308], ["Ge", 0.6264, 0.1236, 0.1308], ["Ge", 0.8736, 0.3764, 0.1308], ["Ge", 0.6264, 0.6236, 0.1308], ["Ge", 0.8736, 0.8764, 0.1308], ["Ge", 0.0045, 0.9964, 0.0857], ["Ge", 0.2508, 0.249, 0.0833], ["Ge", 0.0059, 0.4926, 0.0855], ["Ge", 0.254, 0.7472, 0.0871], ["Ge", 0.5025, 0.9991, 0.0862], ["Ge", 0.7505, 0.2505, 0.0866], ["Ge", 0.5037, 0.4969, 0.0848], ["Ge", 0.7507, 0.7484, 0.0851], ["Ge", 0.3792, 0.1202, 0.0394], ["Ge", 0.3763, 0.6228, 0.0412], ["Ge", 0.8745, 0.1217, 0.0435], ["Ge", 0.8729, 0.6127, 0.0423], ["Si", 0.1301, 0.3747, 0.0377], ["Si", 0.1371, 0.8746, 0.0435], ["Si", 0.6322, 0.375, 0.0411], ["Si", 0.6295, 0.8791, 0.0425], ["Si", 0.2784, 0.9727, 0.999], ["Si", 0.2382, 0.5192, 0.9974], ["Si", 0.7382, 0.0152, 0.0005], ["Si", 0.7726, 0.4727, 0.9967], ["Ge", 0.9789, 0.2605, 0.9968], ["Ge", 0.0248, 0.7253, 0.0048], ["Ge", 0.5296, 0.2297, 0.9965], ["Ge", 0.4894, 0.7707, 0.9988], ["O", 0.9818, 0.8723, 0.6373], ["Al", 0.2197, 0.2266, 0.6892], ["La", 0.751, 0.45, 0.6637], ["O", 0.0017, 0.7457, 0.5342], ["O", 0.1011, 0.8209, 0.796], ["O", 0.9035, 0.5759, 0.611], ["O", 0.6297, 0.1161, 0.4381], ["La", 0.9166, 0.913, 0.8276], ["O", 0.2355, 0.745, 0.4914], ["O", 0.722, 0.5407, 0.9565], ["O", 0.1697, 0.5531, 0.5431], ["O", 0.0001, 0.188, 0.9488], ["O", 0.3231, 0.6359, 0.6061], ["O", 0.3568, 0.5505, 0.7589], ["O", 0.9877, 0.0466, 0.7739], ["O", 0.8259, 0.9752, 0.5413], ["La", 0.038, 0.2622, 0.8743], ["La", 0.4013, 0.8655, 0.8766], ["O", 0.3479, 0.7528, 0.817], ["Al", 0.8665, 0.3808, 0.7613], ["O", 0.9045, 0.7716, 0.7279], ["La", 0.4619, 0.1649, 0.6337], ["La", 0.2018, 0.3424, 0.5668], ["O", 0.6714, 0.9308, 0.6236], ["O", 0.921, 0.4455, 0.7121], ["O", 0.8073, 0.2412, 0.7498], ["O", 0.7642, 0.2762, 0.491], ["Al", 0.8692, 0.4732, 0.5728], ["O", 0.1316, 0.6153, 0.9858], ["Al", 0.7087, 0.6456, 0.5205], ["O", 0.9699, 0.9413, 0.4819], ["O", 0.1299, 0.1001, 0.6859], ["O", 0.405, 0.3885, 0.5806], ["O", 0.6927, 0.6612, 0.6762], ["La", 0.1939, 0.046, 0.8063], ["Al", 0.1977, 0.7407, 0.83], ["O", 0.2911, 0.9658, 0.75], ["O", 0.4625, 0.3464, 0.7941], ["La", 0.2119, 0.4321, 0.7859], ["O", 0.8119, 0.523, 0.5215], ["O", 0.4519, 0.9875, 0.6787], ["O", 0.6517, 0.249, 0.6708], ["La", 0.9628, 0.6381, 0.7805], ["O", 0.2122, 0.0281, 0.96], ["O", 0.2101, 0.8085, 0.6737], ["O", 0.2123, 0.2511, 0.828], ["La", 0.509, 0.5557, 0.8059], ["O", 0.4292, 0.6732, 0.6789], ["O", 0.9777, 0.7659, 0.9538], ["La", 0.4152, 0.2595, 0.8544], ["O", 0.9582, 0.3644, 0.5431], ["O", 0.5631, 0.8851, 0.8252], ["O", 0.9872, 0.4421, 0.8969], ["O", 0.4674, 0.442, 0.4842], ["La", 0.3897, 0.8371, 0.6297], ["O", 0.6294, 0.6199, 0.4584], ["Al", 0.5592, 0.6226, 0.7025], ["O", 0.2548, 0.2611, 0.6357], ["O", 0.6303, 0.6598, 0.8673], ["La", 0.5065, 0.5056, 0.9223], ["O", 0.3429, 0.0391, 0.8546], ["La", 0.3475, 0.4906, 0.6533], ["La", 0.8043, 0.7714, 0.6246], ["Al", 0.5999, 0.0294, 0.8075], ["O", 0.7498, 0.014, 0.7881], ["O", 0.1658, 0.3527, 0.7154], ["O", 0.1171, 0.587, 0.7365], ["La", 0.0309, 0.9765, 0.9354], ["O", 0.7571, 0.76, 0.5544], ["O", 0.5081, 0.2813, 0.9458], ["La", 0.6964, 0.1984, 0.9028], ["O", 0.9473, 0.1363, 0.6006], ["O", 0.9277, 0.3905, 0.4495], ["O", 0.486, 0.0366, 0.4965], ["O", 0.5416, 0.73, 0.9491], ["La", 0.5898, 0.3545, 0.5475], ["O", 0.5868, 0.1312, 0.8484], ["Al", 0.0761, 0.4766, 0.6998], ["La", 0.0476, 0.9109, 0.7097], ["La", 0.7157, 0.8368, 0.7353], ["O", 0.8613, 0.3647, 0.9833], ["O", 0.9764, 0.4152, 0.7985], ["O", 0.8084, 0.9529, 0.9627], ["La", 0.3922, 0.6207, 0.5394], ["O", 0.1122, 0.1211, 0.4575], ["O", 0.3044, 0.4839, 0.9557], ["Al", 0.8706, 0.3951, 0.4983], ["O", 0.1387, 0.513, 0.6512], ["Al", 0.8487, 0.0928, 0.7534], ["O", 0.1573, 0.1433, 0.5502], ["O", 0.0334, 0.0374, 0.8697], ["Al", 0.6774, 0.7882, 0.8403], ["O", 0.368, 0.8953, 0.4489], ["O", 0.3663, 0.1968, 0.7098], ["O", 0.5555, 0.4663, 0.6965], ["La", 0.7667, 0.746, 0.9285], ["O", 0.1412, 0.5958, 0.8293], ["O", 0.7844, 0.7588, 0.4814], ["La", 0.1108, 0.6962, 0.6114], ["O", 0.4008, 0.478, 0.865], ["O", 0.6453, 0.1165, 0.9822], ["Al", 0.1063, 0.6573, 0.5085], ["Al", 0.8798, 0.8382, 0.5194], ["O", 0.2069, 0.8677, 0.5839], ["O", 0.6176, 0.1649, 0.5815], ["La", 0.3125, 0.7411, 0.7383], ["La", 0.6127, 0.9653, 0.554], ["O", 0.5905, 0.5729, 0.5452], ["La", 0.1253, 0.0403, 0.6167], ["O", 0.5238, 0.0754, 0.7618], ["O", 0.6338, 0.3832, 0.8825], ["O", 0.3771, 0.8772, 0.982], ["La", 0.5833, 0.2838, 0.7416], ["O", 0.8314, 0.0161, 0.7058], ["O", 0.4509, 0.816, 0.5513], ["O", 0.7399, 0.4601, 0.781], ["O", 0.5574, 0.7006, 0.7494], ["O", 0.777, 0.7604, 0.7998], ["La", 0.0837, 0.6136, 0.9029], ["La", 0.8079, 0.4708, 0.8559], ["La", 0.3007, 0.9556, 0.5278], ["O", 0.1955, 0.7977, 0.8813], ["O", 0.8434, 0.2591, 0.8634], ["O", 0.0726, 0.6006, 0.4595], ["O", 0.9148, 0.6736, 0.8693], ["O", 0.7578, 0.8794, 0.8766], ["La", 0.9487, 0.1328, 0.5309], ["Al", 0.4049, 0.0476, 0.7259], ["O", 0.75, 0.3936, 0.5946], ["La", 0.7765, 0.1056, 0.6397], ["O", 0.3936, 0.0288, 0.5896]]}, "definitions": "The barrier for holes is the channel's valence edge less the insulator's, and that for electrons is the insulator's conduction edge less the channel's. By our own rule, the glass's valence edge passes over one filled level for every 20 anions, which in oxides usually puts it 0.2 to 0.7 eV under the highest, and with nitrogen can put it further. Its conduction edge passes over up to as many empty levels that are spread over fewer than ten atoms.", "run_times": ["r²SCAN and HSE06 on the channel's crystal in our DFT code (8 atoms): 227 s on 16 vCPUs (AMD EPYC).", "melt, quench and vibrations of the glass with PET-MAD, 6 runs (100 atoms): 1,392 to 1,941 s each on 4 vCPUs (AMD EPYC).", "r²SCAN relaxation of the glass in our DFT code, 6 runs (100 atoms): 110 to 1,092 s each on 16 vCPUs (AMD EPYC, Intel Xeon).", "levels of the glass in our DFT code, once with HSE06 and twice with dielectric-dependent PBE0, 6 runs (100 atoms): 223 to 820 s each on 16 vCPUs (AMD EPYC, Intel Xeon).", "melt and quench of the insulator on the channel with PET-MAD, 10 runs (219 atoms): 623 to 1,328 s each on 16 vCPUs (AMD EPYC, Intel Xeon).", "r²SCAN relaxation of the stack in our DFT code, 10 runs (219 atoms): 292 to 923 s each on 16 vCPUs (AMD EPYC, Intel Xeon)."]}